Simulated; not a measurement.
{"formula": "Ag2WO4", "space_group": "Pnnm", "property": "the gap and the moments in a hybrid functional", "method": {"name": "a hybrid functional, starting from the crystal as relaxed in r²SCAN", "program": "dft", "settings": {"hybrid": "B3LYP"}, "run_in": "B3LYP", "as_run": ["The DFT code calculated the crystal as relaxed in r²SCAN, with no atom moved, in B3LYP, which has 20% exact exchange at every range, with parameters fitted to molecules."], "in_general": "Bands and any moments are made self-consistent in the hybrid from the ground state's magnetic order, with atoms held and without spin–orbit coupling. The less a crystal screens, the more exact exchange it needs. In our tests against 125 nonmagnetic solids' measured gaps, HSE06 was mostly nearer where PBE0 gave under 5 eV, which averaged 0.5 too wide. PBE0 was nearer above. Beyond 6.5 eV both fell short. The DFT code gives the levels and the moments, and our own scripts find the band edges among them."}, "notes": ["The DFT code calculated the crystal as relaxed in r²SCAN, with no atom moved, in B3LYP, which has 20% exact exchange at every range, with parameters fitted to molecules."], "values": {"band_gap_by_B3LYP_in_eV": 3.25}, "structure": {"cell": {"a": 6.169, "b": 10.136, "c": 12.125}, "sites": [["Ag", "2a", 0, 0, 0], ["Ag", "2c", 0, 0.5, 0], ["Ag", "4e", 0, 0, 0.2818], ["Ag", "8h", 0.0117, 0.2456, 0.1491], ["W", "4f", 0, 0.5, 0.3558], ["W", "4g", 0.4858, 0.7262, 0], ["O", "4g", 0.2961, 0.3896, 0], ["O", "4g", 0.3391, 0.916, 0], ["O", "8h", 0.1655, 0.6535, 0.3896], ["O", "8h", 0.1823, 0.1748, 0.3867], ["O", "8h", 0.1857, 0.4228, 0.2637]], "relaxed_in": "r²SCAN", "starting_structure": "a calculated one from the Materials Project"}, "notes_on_the_results": {"notes": ["Band gap (B3LYP): 3.25 eV, indirect, from a point near k = (0, 0.26, 0) to the zone-boundary point k = (0, 0.5, 0). At their nearest, the two edges' k-points lie 0.15 Å⁻¹ apart. The least direct gap is 3.27 eV, at a point near k = (0, 0.39, 0). r²SCAN's own gap is 1.87 eV, and its least direct gap is 1.89 eV. Here k is in the reciprocal axes of the conventional cell."]}, "run_times": {"this_calculation": ["B3LYP single point with band energies (56 atoms, 8 k-points, bands at 6 k-points): 77 s on 32 vCPUs (Intel Xeon)."]}}